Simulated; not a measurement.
{"formula": "Li2TaVS4", "space_group": "P-6m2", "property": "plasma frequency and Fermi velocity", "method": {"name": "r²SCAN", "program": "The DFT code and BoltzTraP2 26.3.1", "known_error": "In our tests on 28 metals, its plasma frequencies missed the measured ones by 13% in the median and were mostly too high, most of all in the magnets Fe and FeSn, at 1.7 and 2.6 times the measured."}, "notes": ["BoltzTraP2 interpolated the bands from 198 irreducible k-points. The sums over the Fermi surface are at 300 K, without spin–orbit coupling, averaged over magnetic domains. The plasma frequency is Drude's, unscreened. All electrons are taken to have one mean free path λ, which isn't calculated. Correlations that make electrons heavier are left out.", "These are the figures of the magnetic order that is given, and can change much with that order.", "The remaining notes are on the crystal's structure and ground state.", "A non-collinear magnetic order, of which none was calculated, may be lower.", "r²SCAN can give a metal moments that are too large, or that the real one lacks, and can choose the wrong order."], "caution": "Some of these results are doubtful; see the notes after them.", "structure": {"cell": {"a": 3.333, "c": 12.767}, "sites": [["Li", "2g", 0, 0, 0.2539], ["Ta", "1a", 0, 0, 0], ["V", "1b", 0, 0, 0.5], ["S", "2h", "1/3", "2/3", 0.1234], ["S", "2i", "2/3", "1/3", 0.3853]], "relaxed_in": "r²SCAN", "starting_structure": "a calculated one from the Open Quantum Materials Database"}, "values": {"plasma_frequency_eV": 0.42, "rms_fermi_velocity_1e5_m_per_s": 1.13, "resistivity_times_mean_free_path_1e-16_ohm_m2": 359, "lowest_plasma_frequency_eV": 0.24, "highest_plasma_frequency_eV": 0.48, "resistivity_times_mean_free_path_along_best_axis_1e-16_ohm_m2": 271, "resistivity_times_mean_free_path_along_worst_axis_1e-16_ohm_m2": null}, "ground_state": {"method": "r²SCAN", "program": "dft", "energy_above_hull_meV_per_atom": 18, "magnetic_order": "antiferromagnetic"}, "notes_on_the_results": {"notes": ["The plasma frequency is 0.48 eV in the ab plane and 0.24 along c, with a root mean square of 0.42. On their own k-mesh, these sums have 0.080 states per eV and atom at the Fermi level.", "The resistivity times λ is 271 × 10⁻¹⁶ Ω m² in the ab plane and 1000 along c, with a harmonic mean of 359. A product of over 999 isn't given as a value, since it is only rough, and the k-mesh's noise can make it far too low.", "In this method it has few carriers, whose number rests on a slight overlap of the bands, so these figures are only rough.", "The remaining notes are on the crystal's structure and ground state.", "In its magnetic order, a distortion shifts atoms by up to 0.01 Å, which is averaged out in the structure that is given.", "The ground state's bands, in r²SCAN, touch or overlap only slightly, and that functional can close a real gap."]}, "run_times": {"this_property": ["r²SCAN single point with band energies, 5 runs (32 atoms, 256 k-points, spin-polarised): from 60 s (bands at 40 k-points) to 10 min (bands at 320 k-points) on 16 vCPUs, summing to 22 min.", "BoltzTraP2, band interpolation and Boltzmann transport, 3 runs (32 atoms, 8 bands): from 2 s (40 irreducible k-points) to 3 s (198 irreducible k-points) on 4 vCPUs (AMD EPYC), summing to 8 s.", "Together these used 5.9 vCPU-hours."]}}